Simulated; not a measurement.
{"formula": "RbTl4I5", "space_group": "Immm", "property": "refractive index and optical absorption", "method": {"name": "r²SCAN with spin–orbit coupling, by independent particles, with the shift that would give HSE06's gap without the coupling, and without excitons, local fields or phonons", "program": "dft", "known_error": "In our tests it missed 15 measured gaps of compounds of Tl, Pb or Bi by 0.4 eV on average, mostly too low, and eight refractive indices were 4% too high."}, "notes": ["Each transition is smeared by 0.1 eV, which limits how well an onset is placed.", "In our tests on five halides of Tl or Pb, HSE06's gap with the coupling was 0.4 to 1.0 eV narrower than the measured one.", "The remaining notes are on the crystal's structure and ground state.", "Without spin–orbit coupling, the gap in r²SCAN+rVV10 of a halide of Tl or Pb is typically about 10% too narrow.", "With spin–orbit coupling a gap in r²SCAN+rVV10 is usually too narrow, so it needn't be nearer the real one than the gap without."], "values": {"refractive_index_at_long_wavelengths": 2.3, "electronic_permittivity": 5.27, "refractive_index_at_589_nm": 2.52, "refractive_index_at_589_nm_by_polarisation": {"along a": 2.52, "along b": 2.54, "along c": 2.5}, "birefringence_at_long_wavelengths": 0.021, "birefringence_at_589_nm": 0.047, "abbe_number": null, "onset_of_direct_absorption_at_1_per_μm_eV": 2.57, "onset_above_band_gap_eV": 0.0, "onset_of_direct_absorption_at_10_per_μm_eV": 3.16, "direct_absorption_at_589_nm_per_μm": 0, "efficiency_of_an_ideal_solar_cell_0.5_μm_thick_by_direct_absorption_percent": 10.8}, "structure": {"cell": {"a": 4.963, "b": 7.017, "c": 24.852}, "sites": [["Rb", "2a", 0, 0, 0], ["Tl", "4i", 0, 0, 0.2032], ["Tl", "4i", 0, 0, 0.3996], ["I", "2d", 0.5, 0, 0.5], ["I", "4j", 0.5, 0, 0.1053], ["I", "4j", 0.5, 0, 0.3019]], "relaxed_in": "r²SCAN+rVV10", "starting_structure": "a calculated one from the Alexandria database"}, "ground_state": {"method": "r²SCAN+rVV10", "program": "dft", "energy_above_hull_meV_per_atom": 20, "magnetic_order": "none"}, "notes_on_the_results": {"notes": ["Every transition is moved up by 0.28 eV, which without the coupling would make the least direct gap 3.02 eV, as in HSE06. The coupling narrows r²SCAN's least direct gap by 0.45 eV, to 2.29 eV, which the shift makes 2.57 eV. It narrows r²SCAN's band gap by 0.44 eV, and the same change turns the 3.01 eV in HSE06 into 2.57 eV.", "The polarisations' onsets lie close together: their spread, from where one reaches 1 per μm to where all do, is 0.02 eV.", "Up to 10 eV, the mean ε₂, smoothed by 0.1 eV, has a peak of 9.2 at 4.3 eV.", "The mean index rises by 0.2838 from 656 to 486 nm, for an Abbe number of 5.4, which doesn't count, since the crystal absorbs at or near those wavelengths.", "Sunlight (AM1.5G) offers 5.4 mA/cm² above the band gap of 2.57 eV, of which a film 500 nm thick on a mirror, with no reflection at its front, absorbs 5.2. With only the radiative loss of a perfect absorber with that gap, a film's efficiency would be 10.8%.", "Without the coupling, by the same functional and shift, absorption would reach 1 per μm at 3.07 eV, which is 0.06 eV above its band gap of 3.01 eV; the spread between polarisations would be 0.10 eV; the index at 589 nm would be 2.38; the Abbe number would be 10.3; a film's efficiency would be 3.7%."]}, "run_times": {"this_property": ["r²SCAN single point, 2 runs (10 atoms): 15 s (25 k-points) and 27 s (96 k-points) on 4 vCPUs (Intel Xeon).", "r²SCAN single point with band energies, 3 runs (10 atoms, 25 k-points): from 19 s (bands at 11 k-points) to 34 s (bands at 37 k-points) on 4 vCPUs (Intel Xeon), summing to 80 s.", "HSE06 single point with band energies (10 atoms, 25 k-points, bands at 7 k-points): 20 s on 16 vCPUs (AMD EPYC).", "r²SCAN+SOC single point with band energies (10 atoms, 25 k-points, with a search for the band edges over many further k-points): 9 s on 16 vCPUs (AMD EPYC).", "r²SCAN+SOC single point with independent-particle optics (10 atoms, 48 k-points, 1,296-point k-mesh for the optics, 290 bands): 17 min on 16 vCPUs (Intel Xeon).", "r²SCAN single point with independent-particle optics (10 atoms, 48 k-points, 1,296-point k-mesh for the optics, 145 bands): 47 s on 16 vCPUs (AMD EPYC).", "r²SCAN single point with independent-particle optics (10 atoms, 40 k-points, 20-point k-mesh for the optics, 145 bands, k·p interpolation between the k-points): 2.9 min on 4 vCPUs (Intel Xeon).", "Together these used 5.3 vCPU-hours."]}}